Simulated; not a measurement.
{"formula": "Cu2HgSiSe3S", "space_group": "Cm", "property": "point defect", "of": {"defect": "Se on S's site"}, "method": {"name": "HSE06 supercell at one k-point, with the atoms held where r²SCAN left them after a search in PBEsol, and corrected for its size", "program": "VASP 6.6.1, with our DFT code for the band gap and the permittivities, and pydefect 0.10.1 for the correction", "known_error": "This sort of defect wasn't checked systematically, but donors' levels deeper than 0.1 eV were 0.3 eV from measured ones on average, and anion vacancies' 0.5 eV."}, "notes": ["Charges from +2 to −2 were calculated, in a supercell of 48 atoms whose images lie 10.5 Å apart. There, at one mean-value k-point, away from Γ, VASP relaxed 15 defect structures with PBEsol, and then, with r²SCAN, the best at each charge that the defect held. A relaxation stops, often at its first step in the second functional, once it is predicted to gain under 4 meV more in the first or 8 meV in the second, and that gain is counted. One that runs out of steps may have up to 50 meV left. The size correction (after Kumagai and Oba) uses a static permittivity of 11.7 to 16.2 by axis, from our DFT code's perturbation theory with r²SCAN. That functional gives this crystal a direct gap of only 0.37 eV, so the permittivity is a rough one, from a coarse k-mesh that avoids the points of high symmetry.", "An electron that might trap itself beside it wasn't sought. Only the nearest neighbours are listed, so longer bonds may be left out.", "The remaining notes are on the crystal's structure and ground state.", "r²SCAN puts Cu's and Ag's filled d levels too high, so such a compound's gap is typically 0.6 to 1.1 eV too narrow, and can close."], "structure": {"cell": {"a": 8.026, "b": 8.051, "c": 6.669, "beta": 126.51}, "sites": [["Cu", "4b", 0, 0.2351, 0], ["Hg", "2a", 0.501, 0, 0.4883], ["Si", "2a", 1.0006, 0, 0.4774], ["Se", "2a", 0.6435, 0, 0.2122], ["Se", "4b", 0.1289, 0.2204, 0.7511], ["S", "2a", 0.0912, 0, 0.2314]], "relaxed_in": "r²SCAN", "starting_structure": "a calculated one from the Open Quantum Materials Database"}, "values": {"host_band_gap_eV": 1.08, "stable_charges": [0], "transition_levels": []}, "ground_state": {"method": "r²SCAN", "program": "our DFT code", "energy_above_hull_meV_per_atom": 11, "magnetic_order": "none"}, "notes_on_the_results": {"notes": ["VASP then ran HSE06 on one of the defect's structures and on the perfect cell, with the atoms held. Those are the states that were stable in r²SCAN or might become so, and the hybrid hasn't tested any other charge. The valence-band top is the perfect cell's highest level, moved by r²SCAN's step from its k-point to the true top, and the gap of 1.1 eV is HSE06's by our DFT code. These values leave out spin–orbit coupling, which narrows the ground state's gap by 0.02 eV.", "The defect is neutral at every Fermi level, with no level found in the gap. No positive state was found to be stable in the gap. No negative state was found to be stable in the gap.", "Counting from the valence-band top, the study from r²SCAN's energies, in the same gap, has no level in the gap.", "At a charge of 0, it has 1 Si at 2.30 Å, 2 Cu at 2.39 Å and 1 Hg at 2.68 Å, where S had 1 Si at 2.15 Å, 2 Cu at 2.27 Å and 1 Hg at 2.65 Å."]}, "run_times": {"this_property": ["Our DFT code, r²SCAN single point (8 atoms, 60 k-points): 10 s on 4 vCPUs (AMD EPYC).", "Our DFT code, HSE06 single point with band energies (8 atoms, 100 k-points, bands at 3 k-points): 93 s on 16 vCPUs (AMD EPYC).", "Our DFT code, r²SCAN single point with band energies (8 atoms, 5×5×5 k-mesh, bands at 4 k-points): 16 s on 4 vCPUs (AMD EPYC).", "Our DFT code, r²SCAN DFPT permittivity and Born charges with their ground state (8 atoms, 60 k-points): 2.7 min on 16 vCPUs (AMD EPYC).", "Our DFT code, r²SCAN DFPT Γ-point phonons with their ground state (8 atoms, 60 k-points): 16 min on 16 vCPUs (AMD EPYC).", "pydefect, finite-size charge corrections, 12 runs: 2 to 3 s each on 4 vCPUs, summing to 32 s.", "Its runs, timed or not, include those on the perfect crystal, and the semilocal search for the defect's structures."]}}